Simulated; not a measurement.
{"formula": "Sr2Mg6Zn", "space_group": "C2/m", "property": "electric field gradients and quadrupole couplings", "method": {"name": "r²SCAN", "program": "dft", "known_error": "In our tests on 74 crystals, 83 quadrupole couplings of various elements lay typically 10% from the measured ones, and within 25% four times in five, though small ones can be far off."}, "notes": ["The gradients are for atoms at rest. Vzz is the tensor's principal value of largest size. A coupling is the size of eQVzz/h, for the isotope's tabulated quadrupole moment Q (Stone, IAEA, INDC(NDS)-0833, 2021). A site's number counts its element's sites in the structure's order."], "caution": "Some of these results are doubtful; see the notes after them.", "structure": {"cell": {"a": 10.539, "b": 6.66, "c": 7.142, "beta": 97.72}, "sites": [["Sr", "4i", 0.339, 0, 0.1161], ["Mg", "4i", 0.1294, 0, 0.6926], ["Mg", "8j", 0.1148, 0.2656, 0.3552], ["Zn", "2a", 0, 0, 0]], "relaxed_in": "r²SCAN", "starting_structure": "a calculated one from the Alexandria database"}, "values": {"sites": {"Sr": {"Vzz_1e21_V_per_m2": -1.24, "asymmetry": 0.67, "isotope": "87Sr", "quadrupole_coupling_size_MHz": 9.15, "highest_NQR_line_MHz": 1.47}, "Mg1": {"Vzz_1e21_V_per_m2": 0.52, "asymmetry": 0.84, "isotope": "25Mg", "quadrupole_coupling_size_MHz": 2.5, "highest_NQR_line_MHz": 0.68}, "Mg2": {"Vzz_1e21_V_per_m2": -0.62, "asymmetry": 0.94, "isotope": "25Mg", "quadrupole_coupling_size_MHz": 2.97, "highest_NQR_line_MHz": 0.794}, "Zn": {"Vzz_1e21_V_per_m2": -2.48, "asymmetry": 0.1, "Vzz_axis": "at 21° to its shortest bond (to Mg)", "isotope": "67Zn", "quadrupole_coupling_size_MHz": 7.32, "highest_NQR_line_MHz": 2.19}}}, "ground_state": {"method": "r²SCAN", "program": "dft", "energy_above_hull_meV_per_atom": 75, "magnetic_order": "none"}, "notes_on_the_results": {"notes": ["At Sr, Mg1 and Mg2, a coarser mesh of k-points may change the gradient by up to a quarter, or by 0.04 × 10²¹ V/m² where it is small.", "Where the asymmetry is near 1, Vzz's sign and axis say little."]}, "run_times": {"this_property": ["r²SCAN single point with electric field gradients, 2 runs (9 atoms): 8 s (768 k-points) and 55 s (1,690 k-points) on 16 vCPUs."]}}